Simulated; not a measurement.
{"formula": "K2Se", "space_group": "Fm-3m", "property": "relaxed structure and ground state", "method": {"name": "revPBE", "program": "dft", "in_general": "The crystal is relaxed with density functional theory in a plane-wave PAW code, using revPBE, a GGA functional, with spin. DFT starts from a learned potential's guess (PET-MAD or PET-OMat) where that lies near the starting structure, and from the starting structure too where the guess goes far. A few collinear magnetic orders are tried wherever a moment survives, and the relaxation keeps the starting symmetry unless such an order lowers it. All this is at 0 K, for perfectly ordered crystals, without zero-point energy, spin–orbit coupling, a Hubbard U or long-range dispersion forces."}, "values": {"volume_Å3_per_atom": 40.87, "density_g_per_cm3": 2.13, "formation_energy_eV_per_atom": -1.077, "band_gap_eV": 2.19, "least_direct_gap_eV": 2.27, "magnetic_order": "none"}, "structure": {"cell": {"a": 7.886}, "sites": [["K", "8c", 0.25, 0.25, 0.25], ["Se", "4a", 0, 0, 0]], "relaxed_in": "revPBE", "starting_structure": "a measured one from the Crystallography Open Database", "before_relaxation": {"space_group": "Fm-3m", "cell": {"a": 7.676}, "sites": [["K", "8c", 0.25, 0.25, 0.25], ["Se", "4a", 0, 0, 0]]}}, "measured": ["Measured at an unlisted temperature: a = 7.676 Å (Zintl et al., Zeitschrift für Elektrochemie und angewandte physikalische Chemie 40, 588, 1934; COD 1011376). Cells that old were often given in kX units, and so may be 0.2% too short. The relaxed volume is 8.4% larger."], "notes_on_the_results": {"notes": ["Relaxed K₂Se: space group Fm-3m, 3 atoms in the primitive cell, 40.87 Å³ per atom, 2.13 g/cm³", "Neighbours: K has 4 Se at 3.41 Å [KSe₄ tetrahedron]. Se has 8 K at 3.41 Å [SeK₈ cube]. The shortest K–K distance is 3.94 Å.", "Formation energy: −1.077 eV per atom, from bcc K (space group Im-3m) and trigonal Se (space group P3_121).", "Magnetism: no moments survive from a start with parallel spins.", "Band gap (revPBE): 2.19 eV, indirect, from a point near k = (0.72, 0.72, 0) to Γ. The least direct gap is 2.27 eV, at Γ. Here k is in the reciprocal axes of the conventional cell."]}, "run_times": {"this_calculation": ["revPBE single point (3 atoms, 5×5×5 k-mesh, spin-polarised): 2 s on 4 vCPUs (Intel Xeon).", "revPBE relaxation, 2 runs (3 atoms): 4 s (7×7×7 k-mesh, 2 steps) and 6 s (5×5×5 k-mesh, 6 steps) on 4 vCPUs (Intel Xeon).", "revPBE single point with band energies, 2 runs (3 atoms, 4×4×4 k-mesh): 2 s (bands at 33 k-points) and 2 s (bands at 11 k-points) on 4 vCPUs (AMD EPYC).", "Together these used 64 vCPU-seconds."]}}